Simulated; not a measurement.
{"formula": "Sb2O3", "space_group": "Pccn", "property": "point defect", "of": {"defect": "interstitial Cu"}, "method": {"name": "HSE06 supercell at one k-point, with the atoms held where r²SCAN left them after a search in PBEsol, and corrected for its size", "program": "VASP 6.6.1, with our DFT code for the band gap and the permittivities, and pydefect 0.10.1 for the correction", "known_error": "Twelve levels of V to Ni in five semiconductors, none an oxide or halide, lay 0.2 eV too near the valence band on average and up to 0.75."}, "notes": ["Charges from +3 to −1 were calculated, in a supercell of 80 atoms whose images lie 10.9 Å apart. There, at one mean-value k-point, away from Γ, VASP relaxed 15 defect structures with PBEsol, and then, with r²SCAN, the best at each charge that the defect held. A relaxation stops, often at its first step in the second functional, once it is predicted to gain under 4 meV more in the first or 8 meV in the second, and that gain is counted. One that runs out of steps may have up to 50 meV left. The size correction (after Kumagai and Oba) uses a static permittivity taken as 13 to over 200 by axis. In our DFT code's perturbation theory with r²SCAN a polar vibration is too near zero in frequency to fix the permittivity, and that vibration is taken as real and very soft.", "Only its likeliest places were calculated, so a lower one may have been missed.", "The remaining notes are on the crystal's structure and ground state.", "The gap in r²SCAN is typically 20 to 30% too narrow, by our tests."], "caution": "Some of these results are doubtful; see the notes after them.", "values": {"stable_charges": null, "transition_levels": null}, "structure": {"cell": {"a": 5.029, "b": 12.519, "c": 5.438}, "sites": [["Sb", "8e", 0.0465, 0.1274, 0.1786], ["O", "4c", 0.25, 0.25, 0.5247], ["O", "8e", 0.152, 0.0592, 0.8567]], "relaxed_in": "r²SCAN", "starting_structure": "a measured one from the Crystallography Open Database"}, "ground_state": {"method": "r²SCAN", "program": "our DFT code", "energy_above_hull_meV_per_atom": 0, "magnetic_order": "none"}, "notes_on_the_results": {"notes": ["VASP then ran HSE06 on five of the defect's structures and on the perfect cell, with the atoms held. Those are the states that were stable in r²SCAN or might become so, with any other spin that lay lowest in PBEsol but that neither of the two could hold, and the hybrid hasn't tested any other charge. The valence-band top is the perfect cell's highest level, moved by r²SCAN's step from its k-point to the true top, and the gap of 3.2 eV is HSE06's by our DFT code. These values leave out spin–orbit coupling, which hardly changes the ground state's gap.", "Its levels in HSE06 aren't settled, since not every run finished soundly.", "Counting from the valence-band top, the study from r²SCAN's energies, in the same gap, has (+2/+1) at 0.72 eV; (+1/−1) at 2.56 eV.", "These further numbers aren't settled. By HSE06's own states, at +2, +1, 0 and −1, (+2/+1) lies 0.69 eV above the valence-band top, and (+1/−1) lies 0.45 eV below the conduction-band bottom.", "Another form of this crystal is 2 meV per atom lower, so this one may be unstable to a distortion that this supercell can't hold.", "The remaining notes are on the crystal's structure and ground state.", "The crystal's relaxation moved far from the starting structure."]}, "run_times": {"this_property": ["Our DFT code, r²SCAN single point, 2 runs (20 atoms): 8 s (36 k-points) and 15 s (120 k-points) on 4 vCPUs (AMD EPYC).", "Our DFT code, HSE06 single point (20 atoms, 36 k-points): 53 s on 16 vCPUs (AMD EPYC).", "Our DFT code, r²SCAN single point with band energies (20 atoms, 64 k-points, bands at 4 k-points): 12 s on 4 vCPUs (AMD EPYC).", "Our DFT code, r²SCAN DFPT Γ-point phonons, permittivity and Born charges with their ground state (20 atoms, 48 k-points, further k-points of its own for the field's response): 69 s on 16 vCPUs (AMD EPYC).", "Our DFT code, r²SCAN DFPT Γ-point phonons with their ground state (20 atoms, 160 k-points): 1.7 min on 16 vCPUs (AMD EPYC).", "pydefect, finite-size charge corrections, 20 runs: 3 to 5 s each on 4 vCPUs, summing to 84 s.", "Its runs, timed or not, include those on the perfect crystal, and the semilocal search for the defect's structures."]}}